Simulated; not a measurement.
{"formula": "CsRbGeO3", "space_group": "C2/m", "property": "relaxed structure and formation energy", "method": {"name": "r²SCAN", "program": "dft", "known_error": "On oxides and halides in our tests, it missed measured formation enthalpies by 0.07 eV per atom and volumes by 1% on average. Its competing phases and elements may have used any of our builds. Put on one zero, their energies agreed within 0.13 meV per atom in nine of ten, but about one magnetic run in fifty ended in another state."}, "notes": ["A learned potential took the relaxation's first steps, and DFT finished it. No distortion of lower symmetry was looked for, except any that an order of spins or orbitals brings, so the crystal may be unstable against one.", "The hull is built from a list of measured and predicted phases of these elements, in the same method. Most of those were relaxed by a learned potential and then loosely by DFT, which in a few left the potential's cell as it was.", "A label such as O1 counts that element's sites, in the structure's order.", "The formation energy is relative to bcc Cs, bcc Rb, diamond Ge and O₂ molecules.", "Our list of phases has no other structure of this formula, so none was compared.", "The gap in r²SCAN is typically 20 to 30% too narrow, by our tests."], "structure": {"cell": {"a": 11.945, "b": 6.232, "c": 8.507, "beta": 128.42}, "sites": [["Cs", "4i", 0.1896, 0, 0.7939], ["Rb", "4i", 0.4395, 0, 0.6654], ["Ge", "4i", 0.1233, 0, 0.1872], ["O", "4g", 0, 0.2058, 0], ["O", "4i", 0.1235, 0, 0.3891], ["O", "4i", 0.2853, 0, 0.2336]], "relaxed_in": "r²SCAN", "before_relaxation": {"source": "a calculated one, made by putting other elements into a structure from the Materials Project or the Crystallography Open Database and relaxing it with the learned potential PET-OMat", "space_group": "C2/m", "cell": {"a": 12.105, "b": 6.366, "c": 8.652, "beta": 128.34}, "sites": [["Cs", "4i", 0.188, 0, 0.7931], ["Rb", "4i", 0.4372, 0, 0.6629], ["Ge", "4i", 0.1232, 0, 0.1866], ["O", "4g", 0, 0.2048, 0], ["O", "4i", 0.1225, 0, 0.387], ["O", "4i", 0.2853, 0, 0.2329]]}}, "values": {"formation_energy_eV_per_atom": -1.891, "energy_above_hull_meV_per_atom": 2, "cohesive_energy_eV_per_atom": 4.2, "band_gap_eV": 4.06, "gap_is_direct": false, "least_direct_gap_eV": 4.11, "density_g_per_cm3": 4.54, "volume_Å3_per_atom": 20.67, "magnetic_order": "none", "dimensions_of_bonding": 3, "is_polar": false, "nearest_neighbours_Å": {"Ge–O": 1.72, "Rb–O": 2.83, "Cs–O": 3.02}, "neighbours": {"Cs": "7 O at 3.02 to 3.48 Å [2 more O at 3.84 Å]", "Rb": "7 O at 2.83 to 3.17 Å", "Ge": "4 O (2 at 1.72 and 2 at 1.85 Å) [GeO₄ tetrahedron, angles 88 to 118°]", "O1": "2 Ge at 1.85 Å (92° apart), 2 Rb at 3.07 Å and 2 Cs at 3.48 Å", "O2": "1 Ge at 1.72 Å, 3 Rb (1 at 2.96 and 2 at 3.17 Å) and 2 Cs at 3.02 and 3.03 Å", "O3": "1 Ge at 1.72 Å, 2 Rb at 2.83 and 2.91 Å and 3 Cs (2 at 3.15 and 1 at 3.16 Å)"}, "shortest_distances_of_other_pairs_Å": {"Ge–Ge": 2.68, "Rb–Ge": 3.42, "Cs–Rb": 3.76, "Cs–Ge": 3.78, "Rb–Rb": 3.88}, "lowest_mixture_of_other_formulas": [{"formula": "Cs2GeO3", "space_group": "P2_1/c", "share_of_atoms": 0.5, "formation_energy_eV_per_atom": -1.891, "structure_is_from": "the Materials Project"}, {"formula": "Rb2GeO3", "space_group": "Pnma", "share_of_atoms": 0.5, "formation_energy_eV_per_atom": -1.896, "structure_is_by_analogy": true}], "energy_above_that_mixture_meV_per_atom": 2}, "notes_on_the_results": {"notes": ["Through its 4 O, Ge shares an edge with 1 Ge. That count leaves out Cs and Rb.", "The Rb₂GeO₃ in the mixture lies 2 meV per atom below a measured form, which is in space group P2_1/c (COD 7222595).", "The relaxed crystal is itself among the listed phases, one from OQMD.", "No moments survive from a start with parallel spins.", "The band gap is indirect, from the zone-boundary point k = (1, 0, −0.5) to Γ. The least direct gap lies at Γ. Here k is in the reciprocal axes of the conventional cell."]}, "run_times": {"relaxation_and_ground_state": ["The learned potential PET-MAD, first guess at the structure, which DFT may not use (12 atoms): 14 s on 4 vCPUs (AMD EPYC).", "r²SCAN single point, 2 runs (12 atoms): 15 s (45 k-points, spin-polarised) and 29 s (160 k-points) on 4 vCPUs (Intel Xeon).", "r²SCAN relaxation (12 atoms, 45 k-points, 5 steps): 5 s on 16 vCPUs (AMD EPYC).", "r²SCAN single point with band energies (12 atoms, 45 k-points, bands at 106 k-points): 7 s on 16 vCPUs (AMD EPYC).", "r²SCAN single point with band energies (12 atoms, 45 k-points, bands at 22 k-points): 13 s on 4 vCPUs (Intel Xeon).", "Together these used 7.9 vCPU-minutes."]}}